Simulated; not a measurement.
{"formula": "LaEuZr2O7", "space_group": "Imma", "property": "refractive index and optical absorption", "method": {"name": "r²SCAN by independent particles, moved to HSE06's gap, without excitons, local fields, phonons or spin–orbit coupling", "program": "dft", "known_error": "We have no test on magnets, and in our tests on 54 other crystals with direct gaps over 1.2 eV, it missed the refractive index measured below the gap by 3% on average."}, "notes": ["Spin–orbit coupling, which is left out, splits a partly filled f shell, and may change the gap and this spectrum markedly.", "The onsets share the error of HSE06's gap. We have no test on trivalent europium, whose empty 4f level may set the gap, and in our tests on three chalcogenides of divalent europium, whose gaps start from 4f levels, HSE06 was 1 to 1.5 eV narrower than the measured gap.", "Coordinates of k are in the reciprocal axes of the conventional cell.", "The remaining notes are on the crystal's structure and ground state.", "r²SCAN puts Eu's filled 4f levels too high, which narrows the gap of a compound of divalent Eu or closes it, and its volume can be 5% too small. It also binds trivalent Eu too weakly, by about 0.6 eV for each Eu atom beyond its usual error, in our test against measurement.", "Beside the open 4f shell of trivalent Ce, Eu or Yb, the gap in r²SCAN usually opens at the 4f levels, and was 4 to 8 times too narrow in our tests on five oxides.", "r²SCAN can choose the wrong magnetic order, or give one to a crystal that really has none."], "caution": "Some of these results are doubtful; see the notes after them.", "values": {"refractive_index_at_long_wavelengths": 1.99, "electronic_permittivity": 3.96, "refractive_index_at_589_nm": 2.03, "refractive_index_at_589_nm_by_polarisation": {"along a": 2.04, "along b": 2.03, "along c": 2.03}, "birefringence_at_long_wavelengths": 0.005, "birefringence_at_589_nm": 0.006, "abbe_number": 27, "onset_of_direct_absorption_at_1_per_μm_eV": 3.15, "onset_above_band_gap_eV": 0.16, "onset_of_direct_absorption_at_10_per_μm_eV": 4.05, "direct_absorption_at_589_nm_per_μm": 0, "efficiency_of_an_ideal_solar_cell_0.5_μm_thick_by_direct_absorption_percent": 3.0}, "structure": {"cell": {"a": 7.568, "b": 7.58, "c": 10.718}, "sites": [["La", "4a", 0, 0, 0], ["Eu", "4c", 0.25, 0.25, 0.25], ["Zr", "4b", 0, 0, 0.5], ["Zr", "4d", 0.25, 0.25, 0.75], ["O", "4e", 0, 0.25, 0.1326], ["O", "4e", 0, 0.25, 0.416], ["O", "4e", 0, 0.25, 0.8335], ["O", "16j", 0.2082, 0.0403, 0.6258]], "relaxed_in": "r²SCAN", "starting_structure": "a guess, made by putting other elements into another crystal's structure, and relaxing or resizing it with learned potentials"}, "ground_state": {"method": "r²SCAN", "program": "dft", "energy_above_hull_meV_per_atom": 2, "magnetic_order": "ferromagnetic", "kind_of_order_is_decided_in_this_method": false}, "notes_on_the_results": {"notes": ["Every transition is moved up by 2.41 eV, which makes the least direct gap 3.02 eV, as in HSE06. The band gap in HSE06 is 2.99 eV, and without phonons nothing is absorbed between the two.", "The transition across r²SCAN's least direct gap, at the zone-boundary point k = (0, 0, 1), is forbidden or nearly so: its Kane energy 2|p|²/m is under 0.01 eV. No transition at that point up to 3.0 eV higher has a mean Kane energy of 1 eV.", "The polarisations' onsets lie close together: their spread, from where one reaches 1 per μm to where all do, is 0.02 eV.", "Up to 10 eV, the mean ε₂, smoothed by 0.1 eV, has peaks of 0.91 at 4.1 eV, 0.50 at 6.1 eV and 6.1 at 8.8 eV.", "Sunlight (AM1.5G) offers 1.9 mA/cm² above the band gap of 2.99 eV, of which a film 500 nm thick on a mirror, with no reflection at its front, absorbs 1.2. With only the radiative loss of a perfect absorber with that gap, a film's efficiency would be 3.0%. That is as uncertain as the absorption near the edge.", "The shift exceeds the gap that it corrects, so the strength of the absorption near the edge is uncertain. Where that absorption is strong, the index is uncertain too, even at long wavelengths. In a magnet one shift for all transitions is crude, and those within an ion's own shell, which colour many such crystals, are missing. r²SCAN misplaces the f levels of La and Eu, so the transitions from or to them are unreliable.", "The remaining notes are on the crystal's structure and ground state.", "Its Eu has a moment of about 6 μB, which marks it as trivalent, or nearly so. The real trivalent ion has no moment in its ground state, since its orbital moment, which is left out here, cancels its spin. r²SCAN also puts its one empty majority-spin 4f level at or just above the Fermi level, which closes any real gap or makes it far too narrow.", "The magnetic order is undecided, since the lowest states are too close to rank with confidence.", "The gap depends on the order: in r²SCAN and on the same k-points, another state, with opposed spins and no net moment, has a gap that is 0.06 eV wider."]}, "run_times": {"this_property": ["HSE06 single point with band energies (22 atoms, 3×3×3 k-mesh, bands at 6 k-points, spin-polarised): 1.9 min on 16 vCPUs (Intel Xeon).", "r²SCAN single point with independent-particle optics (22 atoms, 128 k-points, 234 bands, k·p interpolation between the k-points, spin-polarised): 2.6 min on 16 vCPUs (Intel Xeon).", "r²SCAN single point with independent-particle optics (22 atoms, 128 k-points, 1 k-point for the optics, 97 empty bands, spin-polarised): 68 s on 16 vCPUs (Intel Xeon).", "Together these used 89 vCPU-minutes."]}}